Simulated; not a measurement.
{"formula": "FeTi2O5", "space_group": "C2/c", "property": "orbital make-up of the electronic states", "method": {"name": "r²SCAN+U (U = 2.5 eV on Fe and 1.4 eV on Ti), with Löwdin's projections of the states", "program": "our DFT code", "known_error": "In our tests on eleven compounds of Cr to Ni, VASP's U, which acts on other orbitals than our DFT code's, gave the d states 1 to 9 points more of the valence edge, in one made the lowest empty state another band's, and moved the d states' centre up by up to 0.4 eV and the anion's p down by up to 0.6 in the five where those were compared, while another choice of orbitals often changes a share by 10 to 60% of itself."}, "notes": ["Our DFT code projects the states on free atoms' orbitals, made orthogonal by Löwdin's method, and our own script averages over energy, so counts and shares are approximate.", "A shell's centre is the mean energy of the middle 80% of its filled states, over all its element's atoms, and its marks are the means around their 10% and 90% points. Its count includes its share of the bonds, so a formally empty shell has one too.", "What a shell has below the lowest energy that is counted, as in the 2s bands of N, O and F, is left out, so its count can be short.", "Energies are from the valence-band top, and states are counted down to −12 eV. A shell may have gaps between its marks, so its centre is a mean and needn't be a level. Weight in a distant band can pull a mark far out, and the centre too.", "The U lowers the filled states of the shell that it acts on and raises the empty ones, so these figures depend on its size.", "The shares of the highest filled and the lowest empty state are means over any states that are degenerate with them. Those within 0.3 eV can differ, since a flatter band nearby can outweigh that state.", "The rest of the states lies in shells that aren't named, such as most elements' outer s, or in no orbital, as between the atoms. Most metals' empty p shells aren't projected on, so their neighbours' counts and shares take in part of that weight.", "The remaining notes are on the crystal's structure and ground state.", "In our tests on oxides, the gap in r²SCAN with a U missed measured ones by 0.5 eV on average, and was about as often too wide as too narrow.", "r²SCAN+U can choose the wrong magnetic order, or give one to a crystal that really has none."], "caution": "The crystal's structure or ground state is in some doubt; see the notes after the results.", "values": {"filled_shells": {"Fe 3d": {"electrons_per_atom": 6.1, "centre_eV": -3.55, "lower_mark_eV": -6.2, "upper_mark_eV": -0.4}, "Ti 3d": {"electrons_per_atom": 1.9, "centre_eV": -4.99, "lower_mark_eV": -6.4, "upper_mark_eV": -2.7}, "O 2p": {"electrons_per_atom": 5.0, "centre_eV": -4.3, "lower_mark_eV": -6.3, "upper_mark_eV": -2.3}}, "shares_within_0.3_eV_of_the_valence_band_top_percent": {"Fe 3d": 85, "O 2p": 10, "Ti 3d": 5, "the rest": 1}, "shares_within_0.3_eV_of_the_conduction_band_bottom_percent": {"Ti 3d": 89, "O 2p": 6, "Fe 3d": 3, "the rest": 2}, "shares_of_the_highest_filled_state_percent": {"Fe 3d": 81, "O 2p": 16, "Ti 3d": 3, "the rest": 1}, "shares_of_the_lowest_empty_state_percent": {"Ti 3d": 87, "O 2p": 7, "Fe 3d": 3, "the rest": 3}}, "structure": {"cell": {"a": 10.064, "b": 5.201, "c": 7.047, "beta": 110.59}, "sites": [["Fe", "4a", 0, 0, 0], ["Ti", "8f", 0.1336, 0.4832, 0.2186], ["O", "4e", 0, 0.2128, 0.25], ["O", "8f", 0.0858, 0.362, 0.9426], ["O", "8f", 0.1972, 0.1808, 0.6664]], "relaxed_in": "r²SCAN+U (U = 2.5 eV on Fe and 1.4 eV on Ti)", "starting_structure": "a calculated one from the Open Quantum Materials Database"}, "ground_state": {"method": "r²SCAN+U", "program": "our DFT code", "energy_above_hull_meV_per_atom": 18, "magnetic_order": "antiferromagnetic"}, "notes_on_the_results": {"notes": ["The remaining notes are on the crystal's structure and ground state.", "Another structure of this formula, one from the Materials Project in space group Cmcm, lies 16 meV per atom below the crystal.", "The electrons with a U may settle in several states, and this is the lowest that a search found in this cell."]}, "run_times": {"this_property": ["Our DFT code, r²SCAN+U single point with density of states (32 atoms, 60 k-points, 594-point k-mesh for the density of states, spin-polarised): 3.9 min on 16 vCPUs (AMD EPYC)."]}}